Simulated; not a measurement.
{"formula": "Ra2EuBiO6", "space_group": "C2/m", "property": "altermagnetism and spin splitting", "method": {"name": "r²SCAN", "program": "dft", "known_error": "Its classing of a given order agreed with a second analysis for all 137 antiferromagnets in our tests, so it is as sure as the calculated order and structure."}, "notes": ["These values belong to the calculated collinear order, which may well not be the real one, and another order would have others.", "In the calculated order, spins are opposed in half of the Eu–Eu pairs at 6.19 Å and in all at 8.76 Å. The real crystal's pattern can be another.", "The values leave out spin–orbit coupling.", "The remaining notes are on the crystal's structure and ground state.", "Nearly all the compounds of Ra from which the hull is built are copies of like elements' compounds, so a missing competing phase is likelier than usual.", "r²SCAN puts Eu's filled 4f levels too high, which narrows the gap of a compound of divalent Eu or closes it, and its volume can be 5% too small. It also binds trivalent Eu too weakly, by about 0.6 eV for each Eu atom beyond its usual error, in our test against measurement.", "Beside the open 4f shell of trivalent Ce, Eu or Yb, the gap in r²SCAN usually opens at the 4f levels, and was 4 to 8 times too narrow in our tests on five oxides.", "r²SCAN can choose the wrong magnetic order, or give one to a crystal that really has none."], "caution": "The crystal's structure or ground state is in some doubt; see the notes after the results.", "values": {"is_altermagnet": false, "largest_spin_moment_within_a_sphere_μB": 5.91}, "structure": {"cell": {"a": 10.716, "b": 6.193, "c": 6.2, "beta": 125.22}, "sites": [["Ra", "4i", 0.2499, 0, 0.7495], ["Eu", "2a", 0, 0, 0], ["Bi", "2d", 0, 0.5, 0.5], ["O", "4i", 0.2596, 0, 0.2388], ["O", "8j", 0.0105, 0.2593, 0.2704]], "relaxed_in": "r²SCAN", "starting_structure": "a guess, made by putting other elements into another crystal's structure, with its cell estimated from like compounds, by learned potentials and a fit to DFT's volumes"}, "ground_state": {"method": "r²SCAN", "program": "dft", "energy_above_hull_meV_per_atom": 0, "magnetic_order": "antiferromagnetic", "kind_of_order_is_decided_in_this_method": false}, "notes_on_the_results": {"notes": ["It isn't an altermagnet, since a translation takes one spin's atoms to the other's, which makes the two spins' bands the same at every k-point. None of the orders that were searched is one.", "The remaining notes are on the crystal's structure and ground state.", "The crystal's relaxation began in space group R-3 with 10 atoms in the primitive cell, and didn't keep that symmetry.", "Its Eu has a moment of about 6 μB, which marks it as trivalent, or nearly so. The real trivalent ion has no moment in its ground state, since its orbital moment, which is left out here, cancels its spin. r²SCAN also puts its one empty majority-spin 4f level at or just above the Fermi level, which closes any real gap or makes it far too narrow.", "The magnetic order is undecided, since the lowest states are too close to rank with confidence.", "The gap depends on the order: in r²SCAN and on the same k-points, another state, with a net moment of 6.0 μB per formula unit, has a gap that is 0.14 eV narrower.", "The starting and relaxed structures are both distorted forms of one more symmetric crystal, but about different axes of it. The given structure, and any values by direction, are those of one domain of that distortion. A mixture of domains, or warmth, could average the distortion out. The calculated state has this space group only to within 0.03 Å."]}}